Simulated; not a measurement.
{"fragment": "Mo(NH3)F", "formula": "MoH3NF", "face": "β-Mo₂N(001)", "about": "Part of a network of reactions for the thermal atomic layer deposition of Mo2N on itself. The slab was cut from the crystal at rev-vdW-DF2's lattice (a = 4.244, c = 7.987 Å), and is 10.3 Å thick, with its lowest 67% of atoms held and Mo and N outermost. In rev-vdW-DF2 it had the lowest surface energy of 12 endings with the film's own formula, of 8 low-index faces that aren't polar, each in its smallest cell. In rev-vdW-DF2's tests of this slab with Cl, CO and an adatom, a finer k-mesh than the energies' moved an energy of adsorption by up to 0.03 eV (1.3%), a wider cell (where the site was the same) by 0.01 eV (0.4%), and more held layers by 0.01 eV (0.6%), where the percentages are of those energies' mean size. In rev-vdW-DF2 3.5% of the bulk crystal's phonon modes are imaginary, down to 125i cm⁻¹, so it may distort, though this slab didn't. By that functional's static energies this ending would take up more N wherever the film is stable, so a lone fragment here binds to a face that would probably be partly covered. Vibrations are taken on a rigid slab, so by the reduced mass the stretch of a bond to one of its N, other than H's, can be a quarter or more too low. The film is taken to be this form of the crystal, though it may grow in another, or be amorphous.", "method": "Plane-wave PAW DFT. rev-vdW-DF2 made the structures and vibrations, from starts that learned potentials proposed, and r²SCAN+rVV10, optB88-vdW and RPBE are single points on those structures. optB88-vdW is close kin to rev-vdW-DF2, so their agreement shows little, and RPBE has no dispersion, so it binds large fragments too weakly. A star marks what is adsorbed. Each fragment is alone in its cell on a clean face, where a film that grows is crowded and rough. Energies are electronic, with no zero-point energy unless they say so. The slab is Mo72N36, with its lowest 72 atoms held, in a cell of 1.08 nm² by 27.5 Å, with a dipole correction. Its k-mesh is 2×2 shifted for structures and 3×3 shifted for energies, which are extrapolated from a Gaussian smearing of 0.2 eV. Each energy had a search for lower electronic states. rev-vdW-DF2's also tested for a magnet, and the other methods have spin only where it found one. Free molecules and solids were relaxed in rev-vdW-DF2 too, in cells and meshes of their own, and each method has one cutoff for them and the slab. Atoms count as bonded within 1.22 times the sum of their covalent radii plus 0.1 Å, and hollows of different stacking aren't told apart. Wavenumbers are with the slab held still, so by the reduced mass the stretch of a bond to one of its atoms is too low, by up to about half where that atom is much the lighter.", "search": "The learned potential PET-MAD relaxed 112 starts, which were made by docking it at random sites. It then tried 64 changes to the lowest. Another learned potential relaxed 144 more starts. DFT relaxed 5 of the proposed structures.", "known_errors": ["Against 9 binding energies of H, O and small molecules on Ru, Rh and Ir, derived from measurements, the mean absolute error was 0.33 eV (29% of the mean size) in rev-vdW-DF2, 0.49 (43%) in r²SCAN+rVV10, 0.33 (29%) in optB88-vdW and 0.29 (25%) in RPBE. In rev-vdW-DF2, all of them were too strong. RPBE's error is mostly that of NH₃ and two alkanes, which it binds too weakly or not at all. In rev-vdW-DF2, 7 differences between them of over 0.2 eV (0.61 on average) were 25% off, and 100% had the right sign. So rev-vdW-DF2 missed our pass mark (0.2 eV and 25%, with differences under 50% off and 85% right in sign). Trends between faces are barely tested. No measured case had a halogen, a precursor or a large ligand, or was on Mo or a compound.", "In all 26 whole reactions that were checked against tabulated enthalpies (of metal halides, carbonyls and RuO₄), all four methods put the way from the gaseous precursor to the film too far uphill, by a mean 1.6 to 1.9 eV a molecule (47% to 57% of the mean size). Their spread doesn't show this error, and how it's shared among the steps is unknown.", "A random 75 early fragments were searched again, about three times as hard and from another seed. In rev-vdW-DF2 that found a state over 0.1 eV lower (3% of a mean formation energy) in 6 of them, by at most 0.8 eV. The larger ones among them had had about 50 to 65 starts on PET-MAD, where later ones have 112."], "first_starts_that_became_something_else_on_PET-MAD": {"MoF* + NH3*": 5}, "formation_energy_eV": {"reaction": "Mo(solid) + HF(g) + NH3(g) → Mo(NH3)F* + 0.5 H2(g)", "rev-vdW-DF2": -1.03, "r²SCAN+rVV10": -1.22, "optB88-vdW": -1.16, "RPBE": -0.23, "range": "0.99 eV, 109% of their mean size (0.19 eV without RPBE)", "signs": "agree"}, "in_rev-vdW-DF2": {"bonded": "Mo to 5 Mo; F to 1 Mo", "bonds_to_the_slab_Å": {"Mo1–Mo(s)": [2.5, 2.52, 2.56, 2.71, 3.28], "F2–Mo(s)": [2.14]}, "own_bonds_Å": {"Mo1–F2": 2.15, "Mo1–N3": 2.24, "N3–H4": 1.03, "N3–H5": 1.02, "N3–H6": 1.02}, "bader_charge_e": -0.14, "bader_charges_e": {"Mo1": 0.47, "F2": -0.71, "N3": -1.07, "H4": 0.39, "H5": 0.39, "H6": 0.39}, "work_function_eV": {"clean": 4.15, "with_it": 3.1}, "d_band_centre_of_the_bonded_atoms_when_clean_eV": -0.33, "largest_move_of_a_slab_atom_Å": 0.12, "wavenumbers_cm-1": "44 80 96 130 133 155 176 239 365 388 528 584 1147 1588 1591 3327 3438 3452", "poses_and_their_eV_above_it_on_the_structures_mesh": [["Mo to 5 Mo; F to 1 Mo", 0.0], ["Mo to 5 Mo and 1 N; F to 1 Mo", 0.06], ["Mo to 4 Mo", 0.14]], "structure_Å": "Mo1 0.00 0.00 1.23; F2 -1.44 -1.47 1.87; N3 0.22 0.28 3.44; H4 -0.41 -0.37 3.93; H5 -0.02 1.24 3.71; H6 1.18 0.10 3.74; Mo(s) -0.07 -0.10 -2.06; Mo(s) -1.60 -1.61 -0.26; Mo(s) 1.46 1.40 -0.24; Mo(s) -1.50 1.41 -0.23; Mo(s) 1.42 -1.55 -0.23"}, "run_times": ["a search for a fragment's poses with the learned potential PET-MAD (114 atoms): 768 s on 16 vCPUs (AMD EPYC).", "relaxations with a learned potential, and not DFT (114 atoms): 30 s on one shared H100.", "rev-vdW-DF2 relaxation of a slab, 6 runs (108 to 114 atoms): 56 to 598 s each on 16 vCPUs (AMD EPYC, Intel Xeon).", "rev-vdW-DF2 single point on a slab, with a search for lower electronic states, 3 runs (108 to 114 atoms): 31 to 1,487 s each on 16 vCPUs (AMD EPYC, Intel Xeon).", "r²SCAN+rVV10 single point on a slab, with a search for lower electronic states, 2 runs (108 to 114 atoms): 227 to 240 s each on 16 vCPUs (AMD EPYC).", "optB88-vdW single point on a slab, with a search for lower electronic states, 2 runs (108 to 114 atoms): 65 to 95 s each on 16 vCPUs (AMD EPYC, Intel Xeon).", "RPBE single point on a slab, with a search for lower electronic states, 2 runs (108 to 114 atoms): 122 to 208 s each on 16 vCPUs (Intel Xeon).", "rev-vdW-DF2 force constants of an adsorbate by finite differences in the DFT code (114 atoms): 773 s on 16 vCPUs (AMD EPYC)."]}